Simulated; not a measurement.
{"series": "dissociative adsorption, as the crystal changes (reaction: BCl₃(g) → BCl₂* + Cl*; face: (110); cover of the other sites: H; site: two bonded surface atoms)", "what_changes": "the crystal", "about": "These values are gathered from the members' own records, and the series may have further members that aren't given here. A pair of members is compared in the methods that have both. The methods disagree on it if two put it in opposite orders, each by more than any stated margin, and it's otherwise too close to tell if one is within that margin. Signs are counted likewise. A percentage is null where the mean size is within the margin. Agreement between methods doesn't show that they're right.", "quantities": [{"quantity": "the barrier from the lowest earlier minimum on the surface to the saddle, in eV", "methods_and_checks": ["Plane-wave PAW DFT on slabs in the DFT code, with no zero-point terms. A learned potential proposed the structures, r²SCAN+rVV10 converged them, and any other method is a single point on those. This sort of step missed our check against measurements. Against 3 measured activation energies of hydrides' and HCl's sticking on Si(001) and Ge(001), with zero-point terms added and the lowest of our mechanisms for each, r²SCAN+rVV10 was off by 0.33 eV on average (98% of their mean size), and too low in each. On the same structures the error was 0.26 eV (77%) in HSE06-D3(BJ), 0.21 eV (62%) in rev-vdW-DF2, 0.19 eV (57%) in RPBE. An apparent activation energy of sticking is only a rough measure of the saddle's energy from the gas. RPBE has no dispersion term, so can put a state that dispersion binds, as it does a large adsorbed molecule, far too high. The methods' agreement is therefore also counted without it. A value “on a cluster” is a hybrid's on the slab, corrected to the named method on a cluster that is cut from it, and so isn't independent of that hybrid's."], "members": [{"member": "Ge, at two bonded surface atoms (bare Ge and bare Ge)", "note": "Its own record lists a doubt.", "r²SCAN+rVV10": 0.07, "HSE06-D3(BJ)": 0.07, "rev-vdW-DF2": 0.07, "RPBE": 0.0, "ωB97M-V on a cluster": 0.13}, {"member": "Si, at two bonded surface atoms (bare Si and bare Si)", "note": "Its own record lists a doubt.", "r²SCAN+rVV10": 0.04, "CCSD(T) on a cluster": 0.1, "HSE06-D3(BJ)": 0.04, "rev-vdW-DF2": 0.03, "RPBE": 0.13, "ωB97M-V on a cluster": 0.06}], "agreement": {"margin": 0.03, "all methods but RPBE and ωB97M-V on a cluster and CCSD(T) on a cluster": {"on_each_member's_sign": {"agree": 1, "disagree": 0, "too_close_to_tell": 1}, "on_each_pair's_order": {"agree": 0, "disagree": 0, "too_close_to_tell": 1}}, "all methods": {"on_each_member's_sign": {"agree": 0, "disagree": 0, "too_close_to_tell": 2}, "on_each_pair's_order": {"agree": 0, "disagree": 1}}, "HSE06-D3(BJ) against r²SCAN+rVV10": {"on_each_member's_sign": {"agree": 2, "disagree": 0}, "on_each_pair's_order": {"agree": 0, "disagree": 0, "too_close_to_tell": 1}, "mean_difference": 0.0, "mean_absolute_difference_as_percent_of_the_mean_size": 0.0, "mean_absolute_difference_in_changes_between_members_as_percent_of_their_mean_size": 0.0}, "rev-vdW-DF2 against r²SCAN+rVV10": {"on_each_member's_sign": {"agree": 1, "disagree": 0, "too_close_to_tell": 1}, "on_each_pair's_order": {"agree": 0, "disagree": 0, "too_close_to_tell": 1}, "mean_difference": -0.005, "mean_absolute_difference_as_percent_of_the_mean_size": 9.1, "mean_absolute_difference_in_changes_between_members_as_percent_of_their_mean_size": 33.3}, "RPBE against r²SCAN+rVV10": {"on_each_member's_sign": {"agree": 1, "disagree": 0, "too_close_to_tell": 1}, "on_each_pair's_order": {"agree": 0, "disagree": 0, "too_close_to_tell": 1}, "mean_difference": 0.01, "mean_absolute_difference_as_percent_of_the_mean_size": 145.5, "mean_absolute_difference_in_changes_between_members_as_percent_of_their_mean_size": 533.3}, "ωB97M-V on a cluster against r²SCAN+rVV10": {"on_each_member's_sign": {"agree": 2, "disagree": 0}, "on_each_pair's_order": {"agree": 0, "disagree": 0, "too_close_to_tell": 1}, "mean_difference": 0.04, "mean_absolute_difference_as_percent_of_the_mean_size": 72.7, "mean_absolute_difference_in_changes_between_members_as_percent_of_their_mean_size": 133.3}}}, {"quantity": "the largest rise on the whole way from the reactants to the products, any desorption included, in eV", "methods_and_checks": ["Plane-wave PAW DFT on slabs in the DFT code, with no zero-point terms. A learned potential proposed the structures, r²SCAN+rVV10 converged them, and any other method is a single point on those. This sort of step missed our check against measurements. Against 3 measured activation energies of hydrides' and HCl's sticking on Si(001) and Ge(001), with zero-point terms added and the lowest of our mechanisms for each, r²SCAN+rVV10 was off by 0.33 eV on average (98% of their mean size), and too low in each. On the same structures the error was 0.26 eV (77%) in HSE06-D3(BJ), 0.21 eV (62%) in rev-vdW-DF2, 0.19 eV (57%) in RPBE. An apparent activation energy of sticking is only a rough measure of the saddle's energy from the gas. RPBE has no dispersion term, so can put a state that dispersion binds, as it does a large adsorbed molecule, far too high. The methods' agreement is therefore also counted without it. A value “on a cluster” is a hybrid's on the slab, corrected to the named method on a cluster that is cut from it, and so isn't independent of that hybrid's."], "members": [{"member": "Ge, at two bonded surface atoms (bare Ge and bare Ge)", "note": "Its own record lists a doubt.", "r²SCAN+rVV10": 0.07, "HSE06-D3(BJ)": 0.07, "rev-vdW-DF2": 0.07, "RPBE": 0.23, "ωB97M-V on a cluster": 0.13}, {"member": "Si, at two bonded surface atoms (bare Si and bare Si)", "note": "Its own record lists a doubt.", "r²SCAN+rVV10": 0.04, "CCSD(T) on a cluster": 0.1, "HSE06-D3(BJ)": 0.04, "rev-vdW-DF2": 0.03, "RPBE": 0.34, "ωB97M-V on a cluster": 0.06}], "agreement": {"margin": 0.03, "all methods but RPBE and ωB97M-V on a cluster and CCSD(T) on a cluster": {"on_each_member's_sign": {"agree": 1, "disagree": 0, "too_close_to_tell": 1}, "on_each_pair's_order": {"agree": 0, "disagree": 0, "too_close_to_tell": 1}}, "all methods": {"on_each_member's_sign": {"agree": 1, "disagree": 0, "too_close_to_tell": 1}, "on_each_pair's_order": {"agree": 0, "disagree": 1}}, "HSE06-D3(BJ) against r²SCAN+rVV10": {"on_each_member's_sign": {"agree": 2, "disagree": 0}, "on_each_pair's_order": {"agree": 0, "disagree": 0, "too_close_to_tell": 1}, "mean_difference": 0.0, "mean_absolute_difference_as_percent_of_the_mean_size": 0.0, "mean_absolute_difference_in_changes_between_members_as_percent_of_their_mean_size": 0.0}, "rev-vdW-DF2 against r²SCAN+rVV10": {"on_each_member's_sign": {"agree": 1, "disagree": 0, "too_close_to_tell": 1}, "on_each_pair's_order": {"agree": 0, "disagree": 0, "too_close_to_tell": 1}, "mean_difference": -0.005, "mean_absolute_difference_as_percent_of_the_mean_size": 9.1, "mean_absolute_difference_in_changes_between_members_as_percent_of_their_mean_size": 33.3}, "RPBE against r²SCAN+rVV10": {"on_each_member's_sign": {"agree": 2, "disagree": 0}, "on_each_pair's_order": {"agree": 0, "disagree": 0, "too_close_to_tell": 1}, "mean_difference": 0.23, "mean_absolute_difference_as_percent_of_the_mean_size": 418.2, "mean_absolute_difference_in_changes_between_members_as_percent_of_their_mean_size": 466.7}, "ωB97M-V on a cluster against r²SCAN+rVV10": {"on_each_member's_sign": {"agree": 2, "disagree": 0}, "on_each_pair's_order": {"agree": 0, "disagree": 0, "too_close_to_tell": 1}, "mean_difference": 0.04, "mean_absolute_difference_as_percent_of_the_mean_size": 72.7, "mean_absolute_difference_in_changes_between_members_as_percent_of_their_mean_size": 133.3}}}, {"quantity": "the saddle's energy from the gas, in eV", "methods_and_checks": ["Plane-wave PAW DFT on slabs in the DFT code, with no zero-point terms. A learned potential proposed the structures, r²SCAN+rVV10 converged them, and any other method is a single point on those. This sort of step missed our check against measurements. Against 3 measured activation energies of hydrides' and HCl's sticking on Si(001) and Ge(001), with zero-point terms added and the lowest of our mechanisms for each, r²SCAN+rVV10 was off by 0.33 eV on average (98% of their mean size), and too low in each. On the same structures the error was 0.26 eV (77%) in HSE06-D3(BJ), 0.21 eV (62%) in rev-vdW-DF2, 0.19 eV (57%) in RPBE. An apparent activation energy of sticking is only a rough measure of the saddle's energy from the gas. RPBE has no dispersion term, so can put a state that dispersion binds, as it does a large adsorbed molecule, far too high. The methods' agreement is therefore also counted without it. A value “on a cluster” is a hybrid's on the slab, corrected to the named method on a cluster that is cut from it, and so isn't independent of that hybrid's."], "members": [{"member": "Ge, at two bonded surface atoms (bare Ge and bare Ge)", "note": "Its own record lists a doubt.", "r²SCAN+rVV10": -0.28, "HSE06-D3(BJ)": -0.4, "rev-vdW-DF2": -0.25, "RPBE": 0.23, "ωB97M-V on a cluster": -0.33}, {"member": "Si, at two bonded surface atoms (bare Si and bare Si)", "note": "Its own record lists a doubt.", "r²SCAN+rVV10": -0.32, "CCSD(T) on a cluster": -0.31, "HSE06-D3(BJ)": -0.44, "rev-vdW-DF2": -0.32, "RPBE": 0.34, "ωB97M-V on a cluster": -0.4}], "agreement": {"margin": 0.03, "all methods but RPBE and ωB97M-V on a cluster and CCSD(T) on a cluster": {"on_each_member's_sign": {"agree": 2, "disagree": 0}, "on_each_pair's_order": {"agree": 1, "disagree": 0}}, "all methods": {"on_each_member's_sign": {"agree": 0, "disagree": 2}, "on_each_pair's_order": {"agree": 0, "disagree": 1}}, "HSE06-D3(BJ) against r²SCAN+rVV10": {"on_each_member's_sign": {"agree": 2, "disagree": 0}, "on_each_pair's_order": {"agree": 1, "disagree": 0}, "mean_difference": -0.12, "mean_absolute_difference_as_percent_of_the_mean_size": 40.0, "mean_absolute_difference_in_changes_between_members_as_percent_of_their_mean_size": 0.0}, "rev-vdW-DF2 against r²SCAN+rVV10": {"on_each_member's_sign": {"agree": 2, "disagree": 0}, "on_each_pair's_order": {"agree": 1, "disagree": 0}, "mean_difference": 0.015, "mean_absolute_difference_as_percent_of_the_mean_size": 5.0, "mean_absolute_difference_in_changes_between_members_as_percent_of_their_mean_size": 75.0}, "RPBE against r²SCAN+rVV10": {"on_each_member's_sign": {"agree": 0, "disagree": 2}, "on_each_pair's_order": {"agree": 0, "disagree": 1}, "mean_difference": 0.585, "mean_absolute_difference_as_percent_of_the_mean_size": 195.0, "mean_absolute_difference_in_changes_between_members_as_percent_of_their_mean_size": 375.0}, "ωB97M-V on a cluster against r²SCAN+rVV10": {"on_each_member's_sign": {"agree": 2, "disagree": 0}, "on_each_pair's_order": {"agree": 1, "disagree": 0}, "mean_difference": -0.065, "mean_absolute_difference_as_percent_of_the_mean_size": 21.7, "mean_absolute_difference_in_changes_between_members_as_percent_of_their_mean_size": 75.0}}}, {"quantity": "the adsorption energy, in eV", "methods_and_checks": ["Plane-wave PAW DFT on slabs in the DFT code, with no zero-point terms. A learned potential proposed the structures, r²SCAN+rVV10 converged them, and any other method is a single point on those. This sort of step missed our check against measurements. Against 3 measured activation energies of hydrides' and HCl's sticking on Si(001) and Ge(001), with zero-point terms added and the lowest of our mechanisms for each, r²SCAN+rVV10 was off by 0.33 eV on average (98% of their mean size), and too low in each. On the same structures the error was 0.26 eV (77%) in HSE06-D3(BJ), 0.21 eV (62%) in rev-vdW-DF2, 0.19 eV (57%) in RPBE. An apparent activation energy of sticking is only a rough measure of the saddle's energy from the gas. RPBE has no dispersion term, so can put a state that dispersion binds, as it does a large adsorbed molecule, far too high. The methods' agreement is therefore also counted without it. A value “on a cluster” is a hybrid's on the slab, corrected to the named method on a cluster that is cut from it, and so isn't independent of that hybrid's."], "members": [{"member": "Ge, at two bonded surface atoms (bare Ge and bare Ge)", "note": "Its own record lists a doubt.", "r²SCAN+rVV10": -0.35, "HSE06-D3(BJ)": -0.47, "rev-vdW-DF2": -0.32, "RPBE": 0.23, "ωB97M-V on a cluster": -0.46}, {"member": "Si, at two bonded surface atoms (bare Si and bare Si)", "note": "Its own record lists a doubt.", "r²SCAN+rVV10": -0.36, "CCSD(T) on a cluster": -0.4, "HSE06-D3(BJ)": -0.48, "rev-vdW-DF2": -0.36, "RPBE": 0.21, "ωB97M-V on a cluster": -0.46}], "agreement": {"margin": 0.03, "all methods but RPBE and ωB97M-V on a cluster and CCSD(T) on a cluster": {"on_each_member's_sign": {"agree": 2, "disagree": 0}, "on_each_pair's_order": {"agree": 0, "disagree": 0, "too_close_to_tell": 1}}, "all methods": {"on_each_member's_sign": {"agree": 0, "disagree": 2}, "on_each_pair's_order": {"agree": 0, "disagree": 0, "too_close_to_tell": 1}}, "HSE06-D3(BJ) against r²SCAN+rVV10": {"on_each_member's_sign": {"agree": 2, "disagree": 0}, "on_each_pair's_order": {"agree": 0, "disagree": 0, "too_close_to_tell": 1}, "mean_difference": -0.12, "mean_absolute_difference_as_percent_of_the_mean_size": 33.8, "mean_absolute_difference_in_changes_between_members_as_percent_of_their_mean_size": null}, "rev-vdW-DF2 against r²SCAN+rVV10": {"on_each_member's_sign": {"agree": 2, "disagree": 0}, "on_each_pair's_order": {"agree": 0, "disagree": 0, "too_close_to_tell": 1}, "mean_difference": 0.015, "mean_absolute_difference_as_percent_of_the_mean_size": 4.2, "mean_absolute_difference_in_changes_between_members_as_percent_of_their_mean_size": null}, "RPBE against r²SCAN+rVV10": {"on_each_member's_sign": {"agree": 0, "disagree": 2}, "on_each_pair's_order": {"agree": 0, "disagree": 0, "too_close_to_tell": 1}, "mean_difference": 0.575, "mean_absolute_difference_as_percent_of_the_mean_size": 162.0, "mean_absolute_difference_in_changes_between_members_as_percent_of_their_mean_size": null}, "ωB97M-V on a cluster against r²SCAN+rVV10": {"on_each_member's_sign": {"agree": 2, "disagree": 0}, "on_each_pair's_order": {"agree": 0, "disagree": 0, "too_close_to_tell": 1}, "mean_difference": -0.105, "mean_absolute_difference_as_percent_of_the_mean_size": 29.6, "mean_absolute_difference_in_changes_between_members_as_percent_of_their_mean_size": null}}}, {"quantity": "the reaction energy, in eV", "methods_and_checks": ["Plane-wave PAW DFT on slabs in the DFT code, with no zero-point terms. A learned potential proposed the structures, r²SCAN+rVV10 converged them, and any other method is a single point on those. This sort of step missed our check against measurements. Against 3 measured activation energies of hydrides' and HCl's sticking on Si(001) and Ge(001), with zero-point terms added and the lowest of our mechanisms for each, r²SCAN+rVV10 was off by 0.33 eV on average (98% of their mean size), and too low in each. On the same structures the error was 0.26 eV (77%) in HSE06-D3(BJ), 0.21 eV (62%) in rev-vdW-DF2, 0.19 eV (57%) in RPBE. An apparent activation energy of sticking is only a rough measure of the saddle's energy from the gas. RPBE has no dispersion term, so can put a state that dispersion binds, as it does a large adsorbed molecule, far too high. The methods' agreement is therefore also counted without it. A value “on a cluster” is a hybrid's on the slab, corrected to the named method on a cluster that is cut from it, and so isn't independent of that hybrid's."], "members": [{"member": "Ge, at two bonded surface atoms (bare Ge and bare Ge)", "note": "Its own record lists a doubt.", "r²SCAN+rVV10": -1.48, "HSE06-D3(BJ)": -1.62, "rev-vdW-DF2": -1.08, "RPBE": -0.31, "ωB97M-V on a cluster": -1.62}, {"member": "Si, at two bonded surface atoms (bare Si and bare Si)", "note": "Its own record lists a doubt.", "r²SCAN+rVV10": -2.32, "CCSD(T) on a cluster": -2.4, "HSE06-D3(BJ)": -2.42, "rev-vdW-DF2": -2.11, "RPBE": -1.27, "ωB97M-V on a cluster": -2.41}], "agreement": {"margin": 0.03, "all methods but RPBE and ωB97M-V on a cluster and CCSD(T) on a cluster": {"on_each_member's_sign": {"agree": 2, "disagree": 0}, "on_each_pair's_order": {"agree": 1, "disagree": 0}}, "all methods": {"on_each_member's_sign": {"agree": 2, "disagree": 0}, "on_each_pair's_order": {"agree": 1, "disagree": 0}}, "HSE06-D3(BJ) against r²SCAN+rVV10": {"on_each_member's_sign": {"agree": 2, "disagree": 0}, "on_each_pair's_order": {"agree": 1, "disagree": 0}, "mean_difference": -0.12, "mean_absolute_difference_as_percent_of_the_mean_size": 6.3, "mean_absolute_difference_in_changes_between_members_as_percent_of_their_mean_size": 4.8}, "rev-vdW-DF2 against r²SCAN+rVV10": {"on_each_member's_sign": {"agree": 2, "disagree": 0}, "on_each_pair's_order": {"agree": 1, "disagree": 0}, "mean_difference": 0.305, "mean_absolute_difference_as_percent_of_the_mean_size": 16.1, "mean_absolute_difference_in_changes_between_members_as_percent_of_their_mean_size": 22.6}, "RPBE against r²SCAN+rVV10": {"on_each_member's_sign": {"agree": 2, "disagree": 0}, "on_each_pair's_order": {"agree": 1, "disagree": 0}, "mean_difference": 1.11, "mean_absolute_difference_as_percent_of_the_mean_size": 58.4, "mean_absolute_difference_in_changes_between_members_as_percent_of_their_mean_size": 14.3}, "ωB97M-V on a cluster against r²SCAN+rVV10": {"on_each_member's_sign": {"agree": 2, "disagree": 0}, "on_each_pair's_order": {"agree": 1, "disagree": 0}, "mean_difference": -0.115, "mean_absolute_difference_as_percent_of_the_mean_size": 6.1, "mean_absolute_difference_in_changes_between_members_as_percent_of_their_mean_size": 6.0}}}]}